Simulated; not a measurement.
{"step": "SiHOC(CF3)(CHC(CF3)(O))* → hfac* + SiH*", "abbreviations": {"hfac": "hexafluoroacetylacetonate, C5HO2F6"}, "face": "Rh(100)", "about": "Part of a network of reactions for the thermal atomic layer deposition of Rh on itself. The slab was cut from the crystal at rev-vdW-DF2's lattice (a = 3.811 Å), and is 7.6 Å thick, with its lowest 60% of atoms held. In rev-vdW-DF2 its surface energy is 14% above that of the lowest face that was tried, (111). In rev-vdW-DF2's tests of this slab with Cl, CO and an adatom, a finer k-mesh than the energies' moved an energy of adsorption by up to 0.01 eV (0.6%), a wider cell (where the site was the same) by 0.007 eV (0.4%), and more held layers by 0.02 eV (1.1%), where the percentages are of those energies' mean size.", "method": "Plane-wave PAW DFT in our DFT code. rev-vdW-DF2 made the structures and vibrations, from starts that learned potentials proposed, and r²SCAN+rVV10, optB88-vdW and RPBE are single points on those structures. optB88-vdW is close kin to rev-vdW-DF2, so their agreement shows little, and RPBE has no dispersion, so it binds large fragments too weakly. A star marks what is adsorbed. Each fragment is alone in its cell on a clean face, where a film that grows is crowded and rough. Energies are electronic, with no zero-point energy unless they say so. The slab is Rh125, with its lowest 75 atoms held, in a cell of 1.82 nm² by 25 Å, with a dipole correction. Its k-mesh is 2×2 shifted for structures and 3×3 shifted for energies, which are extrapolated from a Gaussian smearing of 0.2 eV. Each energy had a search for lower electronic states. rev-vdW-DF2's also tested for a magnet, and the other methods have spin only where it found one. Wavenumbers are with the slab held still, so by the reduced mass the stretch of a bond to one of its atoms is too low, by up to about half where that atom is much the lighter. Reactants and products are each at their lowest found, and apart, from runs that aren't among those timed here. Atoms count as bonded within 1.22 times the sum of their covalent radii plus 0.1 Å, and hollows of different stacking aren't told apart.", "search": "The learned potential PET-MAD began 18 scans and 40 guesses with the bonds half made, and refined the lowest, which it also tried at 24 other places. Another learned potential climbed from 32 copies of the lowest tops. DFT tried 3 of the lowest paths, and a lower one may exist. Moves between sites and conformers are taken to be faster than the step. One calculator jumped between all these structures, which is the likely cause of any warning on its trajectory's energy.", "known_errors": ["Against 15 barriers of small molecules on Ru, Rh, Ir and NiAl, derived from measurements (three are those of functionals that match molecular beams, one of them RPBE), the mean absolute error was 0.41 eV (46% of the mean size) in rev-vdW-DF2, 0.50 (55%) in r²SCAN+rVV10, 0.35 (39%) in optB88-vdW and 0.16 (18%) in RPBE. On average rev-vdW-DF2 put the 7 from the gas 0.56 eV (77%) too low, the 5 splittings on the surface 0.29 eV (31%) too low and the 3 recombinations 0.28 eV (22%) too high. In rev-vdW-DF2, 29 differences between them of over 0.2 eV (0.87 on average) were 58% off, and 86% had the right sign. So rev-vdW-DF2 missed our pass mark (0.2 eV and 25%, with differences under 50% off and 85% right in sign). RPBE met it. Trends between faces are barely tested. No measured case had a halogen, a precursor or a large ligand, or was on Mo or a silicide.", "A random 162 steps were searched again on PET-MAD alone, about three times as hard and from another seed. In rev-vdW-DF2 its top was over 0.1 eV lower (about 14% of a typical barrier) in 24, and that much higher in 11. Only 10 of the lower ones were converged saddles that lead to the products, and those were at most 0.5 eV lower.", "As a test of the program alone, VASP made r²SCAN+rVV10 single points on the same structures for 1099 steps of smaller fragments without spin. Its barriers differed from our DFT code's by a mean 0.004 eV (0.6% of their mean size), and by at most 0.03."], "outcome": "The top is a saddle that was converged on DFT's forces, with a negative curvature along its mode. DFT relaxations from its two sides gave the structures before and after it. Those could stop at 0.05 eV/Å, so either may be a shelf and no true minimum.", "top_above_the_reactants_eV": {"rev-vdW-DF2": 0.32, "r²SCAN+rVV10": 0.42, "optB88-vdW": 0.28, "RPBE": 0.22, "range": "0.20 eV, 65% of their mean size (0.14 eV without RPBE)"}, "reaction_energy_eV": {"rev-vdW-DF2": -0.45, "r²SCAN+rVV10": -0.47, "optB88-vdW": -0.42, "RPBE": -0.59, "range": "0.17 eV, 35% of their mean size (0.05 eV without RPBE)", "signs": "agree"}, "rates": {"about": "By transition-state theory, at kT/h over the highest in free energy of the top and the two sides, with no tunnelling, diffusion or count of equivalent paths. Where two fragments meet, a constant is per site, and is to be multiplied by both coverages. The adsorbate's atoms vibrate harmonically on a rigid slab, with imaginary modes and those under 50 cm⁻¹ raised to that, which understates the entropy of what is loosely bound.", "°C": [200, 300, 400], "forward": {"rev-vdW-DF2_zero_point_change_to_the_top_eV": -0.01, "rev-vdW-DF2_prefactor_over_the_top_at_300_°C_per_s": "4.0e+12", "log10_rate_constant_per_s": {"rev-vdW-DF2": [9.4, 10.0, 10.4], "r²SCAN+rVV10": [8.2, 9.0, 9.6], "optB88-vdW": [9.8, 10.3, 10.7], "RPBE": [10.4, 10.8, 11.1], "range": [2.2, 1.8, 1.5], "range_without_RPBE": [1.6, 1.3, 1.1]}}, "backward": {"rev-vdW-DF2_zero_point_change_to_the_top_eV": 0.0, "rev-vdW-DF2_prefactor_over_the_top_at_300_°C_per_s": "3.0e+12", "log10_rate_constant_per_s": {"rev-vdW-DF2": [4.3, 5.8, 6.8], "r²SCAN+rVV10": [2.9, 4.6, 5.8], "optB88-vdW": [5.0, 6.3, 7.2], "RPBE": [3.8, 5.3, 6.4], "range": [2.1, 1.7, 1.4], "range_without_RPBE": [2.1, 1.7, 1.4]}}}, "in_rev-vdW-DF2": {"apart": {"SiHOC(CF3)(CHC(CF3)(O))*": "O to 2 Rh; C to 1 Rh (×3); Si to 4 Rh", "hfac*": "O to 1 Rh (×2); C to 1 Rh (×2); C to 2 Rh", "SiH*": "Si to 4 Rh"}, "along_the_path": {"before": {"eV_against_the_top_on_the_structures_mesh": -0.22, "parting_O6–Si7_Å": 1.68, "bonded": "O to 1 Rh; C to 1 Rh (×2); C to 2 Rh; Si to 2 Rh"}, "top": {"eV_against_the_top_on_the_structures_mesh": 0.0, "parting_O6–Si7_Å": 1.8, "bonded": "O to 1 Rh; C to 1 Rh (×3); Si to 4 Rh"}, "after": {"eV_against_the_top_on_the_structures_mesh": -0.5, "parting_O6–Si7_Å": 2.75, "bonded": "O to 1 Rh (×2); C to 1 Rh (×2); C to 2 Rh; Si to 4 Rh"}}, "at_the_top": {"bonds_to_the_slab_Å": {"O1–Rh(s)": [2.0], "C2–Rh(s)": [2.15], "C3–Rh(s)": [2.21], "C5–Rh(s)": [2.16], "Si7–Rh(s)": [2.34, 2.35, 2.73, 2.83]}, "own_bonds_Å": {"O1–C2": 1.34, "C2–C3": 1.48, "C3–C5": 1.45, "C5–O6": 1.37, "O6–Si7": 1.8, "Si7–H8": 1.49, "C5–C9": 1.53, "C9–F10": 1.36, "C9–F11": 1.35, "C9–F12": 1.35, "C2–C13": 1.54, "C13–F14": 1.36, "C13–F15": 1.36, "C13–F16": 1.35}, "bader_charge_e": -0.26, "bader_charges_e": {"O1": -0.96, "C2": 0.6, "C3": -0.1, "C5": 0.52, "O6": -1.23, "Si7": 1.73, "C9": 1.74, "F10": -0.64, "F11": -0.61, "F12": -0.64, "C13": 1.74, "F14": -0.64, "F15": -0.64, "F16": -0.61}, "work_function_eV": {"clean": 5.37, "with_it": 5.59}, "d_band_centre_of_the_bonded_atoms_when_clean_eV": -1.69, "largest_move_of_a_slab_atom_Å": 0.22, "wavenumbers_cm-1": "72i 47 54 59 60 75 90 111 156 168 192 215 228 247 287 299 328 368 380 406 436 459 463 501 510 545 572 603 629 673 710 738 769 810 883 967 1000 1059 1069 1082 1094 1157 1191 1197 1232 1375 2120 3068", "structure_Å": "O1 0.00 0.00 1.97; C2 -0.12 1.33 2.05; C3 -1.45 1.97 2.11; H4 -1.43 2.98 2.52; C5 -2.74 1.30 2.20; O6 -2.83 -0.06 2.38; Si7 -3.79 -1.41 1.68; H8 -3.94 -2.16 2.96; C9 -3.76 2.00 3.10; F10 -5.04 1.60 2.83; F11 -3.52 1.69 4.40; F12 -3.73 3.35 3.00; C13 0.89 1.92 3.05; F14 0.87 3.28 3.07; F15 2.16 1.53 2.79; F16 0.60 1.50 4.30; Rh(s) 0.22 -0.56 0.05; Rh(s) 0.18 2.14 0.08; Rh(s) -2.57 2.11 0.20; Rh(s) -5.19 -3.23 0.02; Rh(s) -5.22 -0.56 0.03; Rh(s) -2.53 -3.22 0.06; Rh(s) -2.46 -0.57 -0.07"}}, "notes": ["Whatever has over nine atoms other than H is in a wider cell than the rest. Each energy is taken against its own cell's clean slab."], "run_times": ["a search for a fragment's poses with the learned potential PET-MAD (141 atoms): 1,895 s on 16 vCPUs (Intel Xeon).", "a search for a step's saddles with the learned potential PET-MAD (141 atoms): 4,234 s on 16 vCPUs (Intel Xeon).", "rev-vdW-DF2 search for a saddle and its ends in our DFT code, with the learned potential PET-MAD choosing the steps (141 atoms): 1,995 s on 16 vCPUs (AMD EPYC).", "rev-vdW-DF2 relaxation of a slab in our DFT code (125 atoms): 209 s on 16 vCPUs (Intel Xeon).", "a run of our DFT code that needed more memory, 2 runs (125 to 141 atoms): 522 to 912 s each on 16 vCPUs (Intel Xeon).", "rev-vdW-DF2 single point on a slab in our DFT code, with a search for lower electronic states, 2 runs (125 to 141 atoms): 380 to 1,073 s each on 32 vCPUs (AMD EPYC, Intel Xeon).", "r²SCAN+rVV10 single point on a slab in our DFT code, with a search for lower electronic states, 2 runs (125 to 141 atoms): 504 to 561 s each on 16 vCPUs (AMD EPYC, Intel Xeon).", "optB88-vdW single point on a slab in our DFT code, with a search for lower electronic states, 2 runs (125 to 141 atoms): 151 to 400 s each on 16 vCPUs (AMD EPYC, Intel Xeon).", "RPBE single point on a slab in our DFT code, with a search for lower electronic states, 2 runs (125 to 141 atoms): 223 to 285 s each on 16 vCPUs (Intel Xeon).", "rev-vdW-DF2 single point on a slab in our DFT code, with a search for lower electronic states (125 atoms): 210 s on 16 vCPUs (Intel Xeon).", "searches for saddles and their ends with a learned potential, and not DFT (141 atoms): 15 s on one shared H100.", "rev-vdW-DF2 force constants of an adsorbate by finite differences in our DFT code, 3 runs (141 atoms): 1,245 to 1,929 s each on 16 vCPUs (AMD EPYC, Intel Xeon)."]}